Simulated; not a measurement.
{"formula": "HfNbN", "space_group": "P3m1", "property": "orbital make-up of the electronic states", "method": {"name": "r²SCAN, with Löwdin's projections of the states", "program": "our DFT code", "known_error": "In our tests on 61 crystals, our DFT code and VASP agreed within 0.05 eV on a centre and 1 point on a share nine times in ten, but another choice of orbitals often changes a share by 10 to 60% of itself, and typically moves a centre by 0.1 eV, or by 0.3 for an early metal's d and 0.7 for a metal's p."}, "notes": ["Our DFT code projects the states on free atoms' orbitals, made orthogonal by Löwdin's method, and our own script averages over energy, so counts and shares are approximate.", "A shell's centre is the mean energy of the middle 80% of its filled states, over all its element's atoms, and its marks are the means around their 10% and 90% points. Its count includes its share of the bonds, so a formally empty shell has one too.", "What a shell has below the lowest energy that is counted, as in the 2s bands of N, O and F, is left out, so its count can be short.", "Energies are from the Fermi level, and states are counted down to −12 eV. A shell may have gaps between its marks, so its centre is a mean and needn't be a level. Weight in a distant band can pull a mark far out, and the centre too.", "Densities of states are of both spins, and are converged to about 5%, except beside narrow peaks and in dips. Those at the Fermi level are averaged over about 0.1 eV, so beside a steep edge they take in its tail.", "The rest of the states lies in shells that aren't named, such as most elements' outer s, or in no orbital, as between the atoms. Most metals' empty p shells aren't projected on, so their neighbours' counts and shares take in part of that weight.", "These states are calculated without spin–orbit coupling, which would split Hf 5d."], "values": {"filled_shells": {"Hf 5d": {"electrons_per_atom": 2.6, "centre_eV": -2.87, "lower_mark_eV": -6.4, "upper_mark_eV": -0.8}, "Nb 4d": {"electrons_per_atom": 3.9, "centre_eV": -2.57, "lower_mark_eV": -6.3, "upper_mark_eV": -0.8}, "N 2p": {"electrons_per_atom": 4.0, "centre_eV": -5.93, "lower_mark_eV": -7.0, "upper_mark_eV": -3.9}}, "states_at_the_fermi_level_per_eV_per_atom": 0.22, "mean_states_per_eV_per_atom_in_ranges_from_the_fermi_level": {"−1.5 to 0 eV": 0.51, "−0.3 to 0 eV": 0.15, "0 to 0.3 eV": 0.3, "0 to 1.5 eV": 0.45}, "shares_at_the_fermi_level_percent": {"Nb 4d": 56, "Hf 5d": 36, "N 2p": 6, "the rest": 3}, "states_at_the_fermi_level_per_eV_per_atom_of_its_element": {"Hf 5d": 0.24, "Nb 4d": 0.36, "N 2p": 0.037}}, "structure": {"cell": {"a": 3.159, "c": 5.025}, "sites": [["Hf", "1a", 0, 0, 0], ["Nb", "1b", "1/3", "2/3", 0.4962], ["N", "1c", "2/3", "1/3", 0.7475]], "relaxed_in": "r²SCAN", "starting_structure": "a calculated one from the Alexandria database"}, "ground_state": {"method": "r²SCAN", "program": "our DFT code", "energy_above_hull_meV_per_atom": 78, "magnetic_order": "none"}, "notes_on_the_results": {"notes": ["Within 1.5 eV of the Fermi level the density of states, per eV and atom and averaged over about 0.1 eV, is highest (1.26) at −0.90 eV. It stays above half of that from −1.13 to −0.68 eV. Within 1.5 eV of the Fermi level it is lowest (0.13) at −0.25 eV."]}, "run_times": {"this_property": ["Our DFT code, r²SCAN single point with density of states (3 atoms, 1,183 k-points, 7,488-point k-mesh for the density of states): 26 s on 4 vCPUs (Intel Xeon)."]}}